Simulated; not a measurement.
{"formula": "MnNi6Al", "space_group": "P4/mmm", "property": "Bader charges", "method": {"name": "r²SCAN, with Bader's analysis of the density", "program": "our DFT code", "known_error": "In our tests on over 100 crystals, our DFT code's and VASP's mean charges of an element differed by 0.01 e in the median, and by about 0.3 e at most, in perchlorates, where our DFT code's match a calculation with all the electrons."}, "notes": ["A Bader charge is not an oxidation state: in a salt it's usually smaller, and in an alloy it also counts how the atoms share the space.", "Our own script averages the atoms' charges, and gives any maximum of the density on a bond between two like atoms of a non-metal or metalloid to those atoms.", "Electrons between the atoms, as in an electride, count as an atom's unless the density has a maximum there.", "The remaining notes are on the crystal's structure and ground state.", "r²SCAN can give a metal moments that are too large, or that the real one lacks, and can choose the wrong order."], "values": {"mean_charges_e": {"Mn": 0.69, "Ni": -0.45, "Al": 2.04}, "mean_basin_volumes_Å3": {"Mn": 10.0, "Ni": 12.3, "Al": 5.0}}, "structure": {"cell": {"a": 5.004, "c": 3.535}, "sites": [["Mn", "1a", 0, 0, 0], ["Ni", "2f", 0, 0.5, 0], ["Ni", "4k", 0.251, 0.251, 0.5], ["Al", "1c", 0.5, 0.5, 0]], "relaxed_in": "r²SCAN", "starting_structure": "a calculated one from the Alexandria database"}, "ground_state": {"method": "r²SCAN", "program": "our DFT code", "energy_above_hull_meV_per_atom": 11, "magnetic_order": "ferromagnetic"}, "run_times": {"this_property": ["Our DFT code, r²SCAN single point with Bader charges (8 atoms, 980 k-points, spin-polarised): 83 s on 4 vCPUs (AMD EPYC)."]}}